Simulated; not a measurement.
{"formula": "Sb2Se3", "space_group": "Pnma", "property": "sound speeds, the Debye temperature, and rough estimates of the thermal conductivity", "method": {"name": "Christoffel's equation for sound, starting from the crystal as relaxed in OFR2", "program": "VASP 6.6.1", "run_in": "OFR2", "by_quantity": ["Debye temperature, longitudinal speed of sound, transverse speed of sound: OFR2, from the elastic constants"], "in_general": "The elastic constants, from strained cells in the ground state's own method, give the speeds and the Debye temperature. Cahill's model gives the conductivity of a glass, and Slack's formula a rough one for the crystal, with no scattering calculated and the anharmonicity guessed from Poisson's ratio. In our test on 51 measured crystals, with r²SCAN's elastic constants, Slack's was typically off by a factor of 2.6, either way. The ground state's own program gives the stresses. Our own scripts fit the elastic constants to them, and apply the published formulas."}, "caution": "Some of these results are doubtful; see the notes after them.", "values": {"longitudinal_sound_speed_of_a_polycrystal_in_km/s": 2.74, "shear_sound_speed_of_a_polycrystal_in_km/s": 1.46, "Debye_mean_of_the_sound_speeds_in_km/s": 1.57, "highest_sound_speed_in_any_direction_in_km/s": 3.68, "lowest_sound_speed_in_any_direction_in_km/s": 0.85, "acoustic_impedance_of_a_polycrystal_in_MRayl": 16.0, "Debye_temperature_from_the_elastic_constants_in_K": 155, "least_lattice_thermal_conductivity_at_300_K_by_Cahill's_model_in_W/(m_K)": 0.34, "lattice_thermal_conductivity_at_300_K_by_Slack's_formula_in_W/(m_K)": 0.5}, "structure": {"cell": {"a": 12.005, "b": 3.974, "c": 11.443}, "sites": [["Sb", "4c", 0.0287, 0.25, 0.1705], ["Sb", "4c", 0.3546, 0.25, 0.9622], ["Se", "4c", 0.0523, 0.25, 0.6305], ["Se", "4c", 0.2108, 0.25, 0.3057], ["Se", "4c", 0.3718, 0.25, 0.5523]], "relaxed_in": "OFR2", "starting_structure": "a measured one from the Crystallography Open Database"}, "notes_on_the_results": {"notes": ["Sound, from the elastic constants by VASP's OFR2: in a polycrystal 2.74 km/s lengthwise and 1.46 in shear, from a bulk modulus of 27.4 GPa, a shear modulus of 12.5 GPa and a density of 5.85 g/cm³. Its acoustic impedance is 16.0 MRayl.", "The three waves' speeds in km/s are 2.18, 1.63 and 0.85 along a; 3.68, 1.96 and 0.85 along b; 2.91, 1.96 and 1.63 along c. Over all directions they range from 0.85 to 3.68.", "Debye temperature: 155 K, from a mean speed of 1.57 km/s, which is over the single crystal's directions and weights the slowest waves most.", "Cahill's model gives 0.34 W/(m K) at 300 K for the conductivity that its lattice would have as a glass, which is roughly the least that it could have.", "Slack's formula gives 0.47 W/(m K) at 300 K, for 20 atoms in the primitive cell and a Grüneisen parameter of 1.79, which is only guessed from Poisson's ratio, 0.30. No scattering of phonons was calculated.", "Its strongest bonds join up in one direction at most, so the forces between its chains, molecules, ions or lone atoms set most of its speeds. Vibrations, which are left out, would soften those forces. OFR2 has no long-range dispersion forces, so any speed that rests on contacts between neutral layers, chains or molecules is unsure."], "on_the_method": {"caveats": ["Its strongest bonds join up in one direction at most, so the forces between its chains, molecules, ions or lone atoms set most of its speeds. Vibrations, which are left out, would soften those forces. OFR2 has no long-range dispersion forces, so any speed that rests on contacts between neutral layers, chains or molecules is unsure."]}}, "run_times": {"this_calculation": ["The learned potential PET-OMat, finite-difference Hessian to precondition DFT's relaxation, 7 runs (20 atoms): 10 to 12 s each on 4 vCPUs (Intel Xeon), summing to 73 s.", "VASP, OFR2 relaxation in a fixed cell for the elastic constants, 7 runs (20 atoms, 40 k-points): from 6.6 min (2 steps) to 19 min (3 steps) on 16 vCPUs, summing to 94 min.", "Together these used 25 vCPU-hours."]}}